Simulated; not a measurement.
{"formula": "CdZn7Se8", "space_group": "F-43m", "property": "thermal expansion", "method": {"name": "the quasi-harmonic approximation to first order (Grüneisen's relation), by finite displacements in r²SCAN", "program": "The DFT code for the forces and stresses, with our own scripts for the phonons and their sums", "known_error": "In our test of r²SCAN on 31 insulators without moments, mostly simple and all bonded in three dimensions, the mean coefficient near 300 K was typically 9% from the measured one, and nine in ten were within 20%."}, "notes": ["The phonons are frozen waves at 3 special wavevectors, in supercells of up to 64 atoms, with the crystal pulled and pushed by up to 0.8%.", "The modes and the stiffness are kept as at 0 K, so above 300 K a real crystal's coefficient usually rises further than these do.", "The full quasi-harmonic approximation, which lets the crystal soften as it swells and here, as a simplification, takes each frequency as a straight line in the strain, tends to overshoot in insulators.", "The listed modes are at the volume of 0 K, and their Grüneisen parameters are for pressure from all sides. A single mode's is less sure than a group's, above all at a low frequency.", "Left out are defects, melting and other changes of phase, and any anharmonicity beyond the modes' shift with strain.", "A mean coefficient is over the directions, and at one temperature unless a range is named. The bulk moduli are Reuss's bound. Those at 0 and 300 K are the static lattice's at those temperatures' volumes, so they have only the softening that comes from swelling. The modes are grouped by frequency, and their Grüneisen parameters are weighted by heat capacity. Those, the thermal pressures and any compliances are at the volume of 0 K with zero-point motion, and the mean coefficient is the thermal pressure over three times the modulus there.", "Wavevectors q are in the reciprocal axes of the conventional cell.", "The remaining notes are on the crystal's structure and ground state.", "The gap in r²SCAN is typically 20 to 30% too narrow, by our tests."], "values": {"mean_linear_expansion_at_300_K_1e-6_per_K": 7.8, "mean_linear_expansion_by_temperature_1e-6_per_K": {"100 K": 4.0, "200 K": 7.0, "300 K": 7.8, "400 K": 8.1, "500 K": 8.2, "700 K": 8.4, "1000 K": 8.4, "1300 K": 8.4}, "mean_linear_expansion_from_300_to_1000_K_1e-6_per_K": 8.3, "fully_quasi_harmonic_expansion_at_300_K_1e-6_per_K": 8.1, "mean_gruneisen_parameter_at_300_K": 0.87, "mean_frequency_by_third_of_the_modes_cm-1": {"lowest": 66, "middle": 168, "highest": 211}, "gruneisen_parameter_by_third_of_the_modes": {"lowest": -0.4, "middle": 1.4, "highest": 1.7}, "part_of_mean_expansion_by_third_of_the_modes_1e-6_per_K": {"lowest": -1.3, "middle": 4.2, "highest": 4.9}, "thermal_pressure_at_300_K_MPa_per_K": 1.5, "zero_point_swelling_percent_of_volume": 0.39, "volume_at_300_K_Å3_per_atom": 23.66, "density_at_300_K_g_per_cm3": 5.27, "static_bulk_modulus_GPa": 63, "bulk_modulus_at_0_K_GPa": 62, "bulk_modulus_at_300_K_GPa": 61, "heat_capacity_at_constant_pressure_at_300_K_J_per_K_mol_atoms": 23.9, "specific_heat_at_300_K_J_per_g_K": 0.318, "calculated_wavevectors": [{"at": "q = (1/2, 0, 0)", "percent_of_zone": 25.0, "modes_as_cm-1_and_gruneisen_parameter": [[35, -0.3], [35, -0.3], [51, -1.2], [51, -1.2], [56, 0.7], [57, -1.1], [58, -1.0], [61, 0.0], [66, -0.8], [66, -0.8], [70, -0.2], [70, -0.5], [70, -0.5], [76, -0.3], [77, -0.6], [81, -0.6], [81, -0.6], [149, 0.9], [150, 0.9], [150, 0.9], [155, 1.1], [157, 1.1], [180, 1.51], [181, 1.19], [181, 1.19], [183, 1.39], [193, 2.09], [193, 2.09], [196, 1.88], [196, 1.88], [196, 2.08], [198, 1.96], [198, 1.96], [198, 1.81], [202, 1.83], [202, 1.83], [204, 1.65], [205, 1.99], [207, 1.84], [209, 1.83], [209, 1.83], [210, 1.9], [215, 1.61], [215, 1.61], [216, 1.37], [218, 1.54], [220, 1.48], [240, 1.18]]}, {"at": "q = (1/2, 1/2, 0)", "percent_of_zone": 50.0, "modes_as_cm-1_and_gruneisen_parameter": [[34, -0.8], [48, -0.3], [50, -1.2], [57, -0.8], [58, -0.3], [62, -0.2], [66, -0.4], [66, -0.8], [69, -0.9], [70, -0.2], [73, -0.5], [76, -0.5], [79, -0.5], [80, -0.1], [86, 0.9], [86, 0.0], [91, 0.0], [132, 1.0], [134, 1.1], [150, 1.2], [154, 1.2], [154, 1.1], [158, 1.0], [172, 1.17], [184, 1.46], [191, 1.77], [192, 1.82], [193, 2.05], [195, 1.88], [195, 1.97], [197, 2.05], [197, 1.81], [198, 1.87], [199, 2.05], [201, 1.71], [202, 1.73], [204, 1.94], [204, 1.72], [206, 1.86], [207, 1.87], [210, 1.76], [215, 1.6], [216, 1.79], [217, 1.57], [219, 1.56], [221, 1.45], [223, 1.34], [236, 1.23]]}, {"at": "W", "percent_of_zone": 25.0, "modes_as_cm-1_and_gruneisen_parameter": [[50, -0.7], [50, -1.0], [59, -0.4], [60, -0.4], [64, -0.2], [66, -0.1], [67, -0.4], [71, 0.0], [73, -0.3], [73, -0.1], [73, -0.2], [74, -0.6], [85, -0.3], [89, -0.1], [94, 0.1], [94, 0.0], [117, 1.1], [117, 1.2], [118, 1.1], [123, 1.2], [155, 1.1], [157, 1.1], [157, 1.2], [160, 1.2], [187, 1.48], [188, 1.55], [189, 1.64], [190, 1.62], [193, 2.11], [193, 2.03], [196, 2.08], [197, 2.09], [197, 2.08], [199, 1.91], [201, 1.75], [202, 1.67], [203, 1.86], [205, 1.97], [206, 1.9], [208, 1.89], [213, 1.83], [217, 1.78], [218, 1.78], [220, 1.23], [223, 1.65], [226, 1.17], [230, 1.32], [230, 1.31]]}]}, "structure": {"cell": {"a": 11.452}, "sites": [["Cd", "4a", 0, 0, 0], ["Zn", "4b", 0.5, 0.5, 0.5], ["Zn", "24g", 0.0007, 0.25, 0.25], ["Se", "16e", 0.3749, 0.3749, 0.3749], ["Se", "16e", 0.8692, 0.8692, 0.8692]], "relaxed_in": "r²SCAN", "starting_structure": "an ordered model of a disordered alloy, made by putting other elements into a structure from the Materials Project or the Crystallography Open Database and relaxing it with the learned potential PET-OMat"}, "ground_state": {"method": "r²SCAN", "program": "dft", "energy_above_hull_meV_per_atom": 12, "magnetic_order": "none"}, "notes_on_the_results": {"notes": ["As a check, a set that samples the zone more coarsely (2 special wavevectors, in supercells of up to 32 atoms) gives a mean coefficient of 7.8 × 10⁻⁶/K and a mean Grüneisen parameter of 0.86. Both sets were chosen by the learned potentials PET-OMAD and PET-MAD, which give 6.5 and 8.6 × 10⁻⁶/K for the mean coefficient, on structures that the potentials relaxed and DFT didn't.", "In the coarser set of wavevectors, the Grüneisen parameters of the groups of modes differ by up to 0.08, and their mean frequencies by up to 3%.", "Modes with a negative Grüneisen parameter cancel 16% of what the rest adds to the mean coefficient. In the coarser set that share is 17%.", "In DFT the crystal has no imaginary mode at the wavevectors that were calculated for these numbers, near the volume that zero-point motion gives it. It is stable throughout the zone in the learned potentials PET-OMAD, PET-MAD and PET-OMat, on structures that the potentials relaxed and DFT didn't.", "A separate calculation of its harmonic spectrum, by frozen waves, found no imaginary mode at its own wavevectors."]}, "run_times": {"this_property": ["The learned potential PET-OMAD, relaxation, and quasi-harmonic phonons in supercells (16-atom unit cell): 68 s on 4 vCPUs (AMD EPYC).", "The learned potential PET-MAD, relaxation, and quasi-harmonic phonons in supercells (16-atom unit cell): 76 s on 4 vCPUs (AMD EPYC).", "The learned potential PET-OMat, relaxation, and quasi-harmonic phonons in supercells (16-atom unit cell): 51 s on 4 vCPUs (AMD EPYC).", "r²SCAN single point, 12 runs (16 atoms, 4×4×4 k-mesh): 17 to 22 s each on 4 vCPUs (AMD EPYC), summing to 4.0 min.", "r²SCAN single point, 96 runs: from 28 s (32 atoms, 32 k-points) to 2.5 min (64 atoms, 3×3×3 k-mesh) on 16 vCPUs (AMD EPYC), summing to 2.0 h.", "Together these used 32 vCPU-hours."]}}